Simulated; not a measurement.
{"formula": "Ba2MgPt4Sn3", "space_group": "P-4m2", "property": "orbital make-up of the electronic states", "method": {"name": "r²SCAN, with Löwdin's projections of the states", "program": "our DFT code", "known_error": "In our tests on 61 crystals, our DFT code and VASP agreed within 0.05 eV on a centre and 1 point on a share nine times in ten, but another choice of orbitals often changes a share by 10 to 60% of itself, and typically moves a centre by 0.1 eV, or by 0.3 for an early metal's d and 0.7 for a metal's p."}, "notes": ["Our DFT code projects the states on free atoms' orbitals, made orthogonal by Löwdin's method, and our own script averages over energy, so counts and shares are approximate.", "A shell's centre is the mean energy of the middle 80% of its filled states, over all its element's atoms, and its marks are the means around their 10% and 90% points. Its count includes its share of the bonds, so a formally empty shell has one too.", "Energies are from the Fermi level, and states are counted down to −12 eV, or −17 for Ba 5p, Sn 5s and Sn 5p. A shell may have gaps between its marks, so its centre is a mean and needn't be a level. Weight in a distant band can pull a mark far out, and the centre too.", "Densities of states are of both spins, and are converged to about 5%, except beside narrow peaks and in dips. Those at the Fermi level are averaged over about 0.1 eV, so beside a steep edge they take in its tail.", "The rest of the states lies in shells that aren't named, such as most elements' outer s, or in no orbital, as between the atoms. Most metals' empty p shells aren't projected on, so their neighbours' counts and shares take in part of that weight.", "The empty d shell of Ba is projected on for the shares, and not for the counts.", "The d shell of Ba is wide enough to take in part of the neighbours' states, so its weight at the Fermi level can be too high.", "These states are calculated without spin–orbit coupling, which would split Ba 5p, Pt 5d and Sn 5p."], "values": {"filled_shells": {"Ba 5p": {"electrons_per_atom": 6.0, "centre_eV": -13.46, "lower_mark_eV": -13.6, "upper_mark_eV": -12.7}, "Pt 5d": {"electrons_per_atom": 9.2, "centre_eV": -3.16, "lower_mark_eV": -4.4, "upper_mark_eV": -1.9}, "Sn 5s": {"electrons_per_atom": 1.6, "centre_eV": -7.61, "lower_mark_eV": -9.0, "upper_mark_eV": -2.0}, "Sn 5p": {"electrons_per_atom": 3.0, "centre_eV": -3.12, "lower_mark_eV": -5.7, "upper_mark_eV": -0.4}}, "states_at_the_fermi_level_per_eV_per_atom": 0.58, "mean_states_per_eV_per_atom_in_ranges_from_the_fermi_level": {"−1.5 to 0 eV": 0.46, "−0.3 to 0 eV": 0.54, "0 to 0.3 eV": 0.56, "0 to 1.5 eV": 0.45}, "shares_at_the_fermi_level_percent": {"Sn 5p": 39, "Ba 5d": 22, "Pt 5d": 22, "Sn 5s": 3, "the rest": 14}, "states_at_the_fermi_level_per_eV_per_atom_of_its_element": {"Ba 5d": 0.64, "Pt 5d": 0.32, "Sn 5s": 0.049, "Sn 5p": 0.75}}, "structure": {"cell": {"a": 4.709, "c": 10.818}, "sites": [["Ba", "2g", 0, 0.5, 0.2544], ["Mg", "1a", 0, 0, 0], ["Pt", "1c", 0.5, 0.5, 0.5], ["Pt", "1d", 0, 0, 0.5], ["Pt", "2g", 0, 0.5, 0.873], ["Sn", "1b", 0.5, 0.5, 0], ["Sn", "2g", 0, 0.5, 0.6217]], "relaxed_in": "r²SCAN", "starting_structure": "a calculated one from the Alexandria database"}, "ground_state": {"method": "r²SCAN", "program": "our DFT code", "energy_above_hull_meV_per_atom": 51, "magnetic_order": "none"}, "notes_on_the_results": {"notes": ["Within 1.5 eV of the Fermi level the density of states, per eV and atom and averaged over about 0.1 eV, is highest (0.59) at +0.10 eV. Within 1.5 eV of the Fermi level it is lowest (0.29) at −1.40 eV."]}, "run_times": {"this_property": ["Our DFT code, r²SCAN single point with density of states, 2 runs (10 atoms, 256 k-points, 1,176-point k-mesh for the density of states): 41 s each on 16 vCPUs (AMD EPYC).", "Of these, the runs added for the analysis of the shells (methods run: r²SCAN) used 11 vCPU-minutes.", "Of these, the runs added for the analysis of the Fermi level (methods run: r²SCAN) used 11 vCPU-minutes.", "A calculation may also rest on runs that weren't added for it."]}}